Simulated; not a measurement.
{"formula": "Gd2ReO5", "space_group": "P4/n", "property": "relaxed structure and formation energy", "method": {"name": "r²SCAN", "program": "dft", "known_error": "On oxides and halides in our tests, it missed measured formation enthalpies by 0.07 eV per atom and volumes by 1% on average. Its competing phases and elements may have used any of our builds. Put on one zero, their energies agreed within 0.13 meV per atom in nine of ten, but about one magnetic run in fifty ended in another state."}, "notes": ["A learned potential took the relaxation's first steps, and DFT finished it. No distortion of lower symmetry was looked for, except any that an order of spins or orbitals brings, so the crystal may be unstable against one.", "The values with spin–orbit coupling rest on a further run, with no atom moved and the spins started along c. All the others leave it out.", "The hull is built from a list of measured and predicted phases of these elements, in the same method. Most of those were relaxed by a learned potential and then loosely by DFT, which in a few left the potential's cell as it was.", "In our tests the cohesive energies of 22 transition metals missed by 0.4 eV per atom on average, and a compound carries its elements' errors in proportion.", "A label such as Re1 counts that element's sites, in the structure's order.", "The formation energy is relative to ferromagnetic hcp Gd, hcp Re and O₂ molecules.", "The gap in r²SCAN is typically 20 to 30% too narrow, by our tests.", "With spin–orbit coupling a gap in r²SCAN is usually too narrow, so it needn't be nearer the real one than the gap without.", "r²SCAN can choose the wrong magnetic order, or give one to a crystal that really has none."], "caution": "Some of these results are doubtful; see the notes after them.", "values": {"formation_energy_eV_per_atom": -3.019, "energy_above_hull_meV_per_atom": 0, "cohesive_energy_eV_per_atom": 6.74, "band_gap_eV": 1.16, "gap_is_direct": true, "least_direct_gap_eV": 1.16, "density_g_per_cm3": 9.18, "volume_Å3_per_atom": 13.13, "magnetic_order": "antiferromagnetic", "kind_of_order_is_decided_in_this_method": true, "net_moment_μB_per_formula_unit": 0.0, "formation_energy_with_spin_orbit_eV_per_atom": -3.009, "band_gap_with_spin_orbit_eV": 1.03, "dimensions_of_bonding": 3, "is_polar": false, "nearest_neighbours_Å": {"Re–O": 1.92, "Gd–O": 2.27}, "neighbours": {"Gd": "8 O at 2.27 to 2.63 Å", "Re1 and Re2": "4 O at 1.92 Å and 1 Re at 2.23 Å [ReO₄, all to one side, with angles of 88, 89, 159 and 162°]", "O1 and O2": "4 Gd at 2.27 to 2.28 Å", "O3 and O4": "1 Re at 1.92 Å and 3 Gd at 2.40 to 2.63 Å"}, "shortest_distances_of_other_pairs_Å": {"Gd–Re": 3.38, "Gd–Gd": 3.54}, "lowest_mixture_of_other_formulas": [{"formula": "Gd5Re2O12", "space_group": "C2/m", "share_of_atoms": 0.95, "formation_energy_eV_per_atom": -3.096, "structure_is_by_analogy": true}, {"formula": "ReO2", "space_group": "Pbcn", "share_of_atoms": 0.037, "formation_energy_eV_per_atom": -1.644, "structure_is_from": "the Materials Project"}, {"formula": "Re", "share_of_atoms": 0.013}], "energy_above_that_mixture_meV_per_atom": -15}, "measured": ["Measured at an unlisted temperature: a = 8.588 Å and c = 5.696 Å (Jeitschko et al., Journal of Solid State Chemistry 147, 218, 1999; COD 1521237). The relaxed volume is the same. In the measured cell, the relaxed fractional coordinates put every atom within 0.02 Å of its measured place.", "Measured: volume 13.13 Å³/atom (diffraction)."], "structure": {"origin_choice": 2, "cell": {"a": 8.577, "c": 5.712}, "sites": [["Gd", "8g", 0.0998, 0.6085, 0.2495], ["Re", "2c", 0.25, 0.25, 0.1511], ["Re", "2c", 0.25, 0.25, 0.5413], ["O", "2a", 0.25, 0.75, 0], ["O", "2b", 0.25, 0.75, 0.5], ["O", "8g", 0.0497, 0.1592, 0.6027], ["O", "8g", 0.0497, 0.3428, 0.0984]], "relaxed_in": "r²SCAN", "before_relaxation": {"source": "a measured one from the Crystallography Open Database", "space_group": "P4/n", "origin_choice": 2, "cell": {"a": 8.588, "c": 5.696}, "sites": [["Gd", "8g", 0.1002, 0.6084, 0.2496], ["Re", "2c", 0.25, 0.25, 0.1497], ["Re", "2c", 0.25, 0.25, 0.5439], ["O", "2a", 0.25, 0.75, 0], ["O", "2b", 0.25, 0.75, 0.5], ["O", "8g", 0.0501, 0.1591, 0.603], ["O", "8g", 0.0501, 0.3427, 0.099]]}}, "notes_on_the_results": {"notes": ["Through its 8 O, Gd shares edges with 7 Gd and 2 Re, and corners with 4 Gd and 2 Re. Through its 4 O, each Re shares edges with 4 Gd, and corners with 4 Gd.", "Another structure of this formula, one built by analogy with a form of La₂ReO₅, in space group I4/m, lies 7 meV per atom above the crystal.", "The relaxed crystal is itself among the listed phases, one from the Materials Project, and the Materials Project or the COD lists a sample in its space group.", "The band gap is direct, at Z.", "Its band edges weren't searched for again with spin–orbit coupling, so its gap with that may be too wide."]}, "run_times": {"relaxation_and_ground_state": ["The learned potential PET-OMat, first guess at the structure, which DFT may not use (32 atoms): 8 s on 4 vCPUs (Intel Xeon).", "r²SCAN single point, 5 runs (32 atoms, spin-polarised): from 28 s (24 k-points, light settings) to 9.3 min (90 k-points) on 4 vCPUs, summing to 12 min.", "r²SCAN single point, 28 runs (spin-polarised): from 11 s (32 atoms, 24 k-points, light settings) to 80 s (32 atoms, 90 k-points) on 16 vCPUs (AMD EPYC), summing to 10 min.", "r²SCAN relaxation (32 atoms, 24 k-points, spin-polarised, 5 steps): 2.0 min on 4 vCPUs (Intel Xeon Platinum 8375C).", "r²SCAN single point with band energies, 3 runs (32 atoms, spin-polarised): from 84 s (16 k-points, bands at 11 k-points) to 13 min (90 k-points, bands at 13 k-points) on 4 vCPUs, summing to 19 min.", "r²SCAN+SOC single point with band energies (32 atoms, 16 k-points, bands at 11 k-points): 5 s on one H100 GPU.", "Together these used 4.9 vCPU-hours and 5 s of an H100."]}}